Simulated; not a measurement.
{"material": "A free film of rutile (P4₂/mnm) SnO2 with (101) faces, 6 layers of cations thick, at its crystal's own lattice, with 1 × (HF taken up) on each face of the cell", "series": ["A free film of rutile (P4₂/mnm) SnO2 with (101) faces, 6 layers of cations thick, at its crystal's own lattice, with both faces ended alike. What changes is the ending.", "A free film of rutile (P4₂/mnm) SnO2 with (101) faces, 6 layers of cations thick, at its crystal's own lattice, with n × (HF taken up) on each face of the cell. What changes is the number n."], "method": "Plane-wave PAW DFT in VASP 6.6.1, with static nuclei and a 600 eV cutoff, on a neutral periodic film of Sn12O24F2H2 with 14 Å of vacuum and a dipole correction. It was cut from the crystal's r²SCAN+rVV10 structure (indexed on a cell of 4.748, 4.748 and 3.201 Å at 90.0°, 90.0° and 90.0°), with a face of 4.748 × 5.726 Å at 90.0°. Energies are on a 2×3 k-mesh that is shifted off Γ. Levels are on a 4×4 one with Γ, which can miss a band's edge, and so are HSE06's energies, as differences from r²SCAN+rVV10's. One-shot HSE06 is HSE06's energy and levels on r²SCAN+rVV10's orbitals, without self-consistency. There is no vibrational energy, substrate or electrode. The learned potential PET-MAD, with an electrostatic term of ours, relaxed 588 arrangements of a face on 2 cuts of the crystal, with the inside held, and then 46 whole films. With its steps, r²SCAN+rVV10 relaxed 1 structure. No larger cell was searched, and no other phase unless the film fell into it. Every atom was free, with no symmetry. The other functionals' values are single points on that structure and on its crystal's. By our own marks, a film keeps its phase if at most a twentieth of its middle layers' bonds break, as few are new, and as vectors they lie within 0.35 Å of the crystal's on average. A bond that moves by over 1.2 Å counts as broken.", "known_errors": ["We have no measured energy for this sort of ending.", "The crystals' ionisation energies in HSE06, one-shot or self-consistent, against 9 from photoemission on oxides and GaN: 7% off on average (our mark is 10%), and 3 are too large in size; the changes between them are 71% off (mark 50%), and 24 of 27 go the right way. This missed our marks.", "A search with twice the effort, from another seed, found a lower form, by over 0.02 J/m², in 3 of 34 films with an ending or moved ions that keep their phase. The largest gain was 0.09 J/m², or 8% of their mean surface energy.", "The records give the forms so found, but a film with no such start may have missed as much.", "With hydrogen on the faces, the levels depend on which of several nearly tied arrangements is lowest. In 33 of our first 94 watered films with several forms, those within 0.1 eV of each other differed by over 0.5 eV in the vacuum's step, and by up to 1.9 eV, or 30% of an ionisation energy.", "In PBEsol, Quantum ESPRESSO's energies for each area differ from VASP's by 1.1% on average, in 82 of our bare films.", "On average over the 16 of our bare SnO2 films that had both, one-shot HSE06 differs from self-consistent HSE06 by 1.1% in the energy for each area, +0.05 eV (+0.6%) in the ionisation energy and +0.01 eV (+0.5%) in the gap."], "thickness_at_the_crystal's_density_nm": 1.59, "r²SCAN+rVV10_phase": "Of the 36 bonds that its middle has as cut, it has broken 0, and it has made 0 new. As vectors they lie 0.02 Å from the crystal's. The coordination there is 6.0. So it keeps its phase.", "energies": {"about": "The film's energy over that of its crystal and the gases, for the area of its two faces, so it's their mean. The cell takes up 2 HF, as free molecules at 0 K.", "surface_energy_J_per_m2": {"r²SCAN+rVV10": 0.59, "r²SCAN": 0.445, "PBEsol": 0.372, "LDA": 0.385, "one-shot HSE06": 0.445, "spread_as_percent_of_the_main_value": 37}, "the_compound's_usual_phase": "rutile (P4₂/mnm)", "the_film's_energy_over_that_phase's_crystal_and_the_gases_meV_per_cation": {"r²SCAN+rVV10": 166.9, "r²SCAN": 125.8, "PBEsol": 105.2, "LDA": 108.9, "one-shot HSE06": 125.7}, "coverage": "3.68 × (HF taken up) per nm²", "energy_of_the_change_from_the_bare_film_eV": {"for": "each (HF taken up)", "r²SCAN+rVV10": -2.277, "r²SCAN": -2.169, "PBEsol": -2.01, "LDA": -2.402, "one-shot HSE06": -2.029, "methods_agree_on_the_sign": "yes"}}, "r²SCAN+rVV10_stress": {"about": "The film's stress beyond its crystal's, as the mean of its two faces. It's positive where a face would shrink, and x is along the cell's first axis.", "surface_stress_N_per_m": {"xx": 1.12, "yy": 1.75, "xy": 1.4}}, "levels_eV": {"the_top's_vacuum_over_the_bottom's": {"r²SCAN+rVV10": 0.0, "r²SCAN": 0.0, "PBEsol": 0.0, "LDA": 0.0}, "about_the_edges": "Against the vacuum beside each face. The film's own edges are its last filled and first empty levels, wherever in the film they lie. The crystal's edges are those of the bulk, placed by the mean potential at the middle layers' cations, so they leave out surface states and confinement.", "the_film's_own_edges": {"r²SCAN+rVV10": {"top": {"ionisation_energy": 8.38, "electron_affinity": 6.48}, "bottom": {"ionisation_energy": 8.39, "electron_affinity": 6.49}, "gap": 1.9}, "one-shot HSE06": {"top": {"ionisation_energy": 9.26, "electron_affinity": 6.28}, "bottom": {"ionisation_energy": 9.26, "electron_affinity": 6.28}, "gap": 2.98}}, "the_crystal's_edges": {"r²SCAN+rVV10": {"top": {"ionisation_energy": 8.4, "electron_affinity": 6.62}, "bottom": {"ionisation_energy": 8.4, "electron_affinity": 6.63}, "gap": 1.78}, "one-shot HSE06": {"top": {"ionisation_energy": 9.28, "electron_affinity": 6.41}, "bottom": {"ionisation_energy": 9.28, "electron_affinity": 6.41}, "gap": 2.87}}, "change_in_the_crystal's_ionisation_energy_from_the_bare_film_as_the_faces'_mean": {"r²SCAN+rVV10": 0.61, "one-shot HSE06": 0.62, "methods_agree_on_the_sign": "yes"}}, "r²SCAN+rVV10_structure": {"about": "Coordinations are Hoppe's effective ones, with their weighted bond lengths. An anion's charge is Bader's, with its hydrogens'. A face's anions are those down to 1.2 Å under its outer layer of cations.", "space_group_within_0.05_A": "P-1", "its_cut_leaves_two_like_faces": true, "the_crystal": {"coordination": 6.0, "bond_A": 2.061, "bader_charge_e": 2.6, "anions": ["4 O on 3 cations at 2.06 Å, -1.30 e"]}, "layers_of_cations_from_the_top": {"coordination": [5.3, 6.0, 6.0, 6.0, 6.0, 5.3], "bond_A": [2.04, 2.061, 2.061, 2.061, 2.061, 2.04], "bader_charge_e": [2.56, 2.6, 2.6, 2.6, 2.6, 2.56]}, "spacings_between_them_A": [2.631, 2.66, 2.649, 2.66, 2.631], "their_changes_from_the_crystal's_percent": [-0.9, 0.2, -0.2, 0.2, -0.9], "each_face's_anions_and_any_foreign_ones_inside": {"top": ["1 F on 1 cation at 1.97 Å, -0.74 e", "1 O on 2 cations at 1.97 Å, -1.21 e", "2 O on 3 cations at 2.09 Å, -1.29 e", "1 OH on 2 cations at 2.08 Å, -0.59 e"], "bottom": ["1 F on 1 cation at 1.97 Å, -0.74 e", "1 O on 2 cations at 1.97 Å, -1.21 e", "2 O on 3 cations at 2.09 Å, -1.29 e", "1 OH on 2 cations at 2.08 Å, -0.59 e"]}, "cell_A": [[4.748, 0.0, 0.0], [0.0, 5.726, 0.0], [0.0, 0.0, 30.5]], "fractional_positions": {"F": "0.7804 0.1064 0.7713; 0.2161 0.5799 0.2287", "H": "0.4809 0.0081 0.7588; 0.5158 0.6782 0.2413", "O": "0.3249 0.9160 0.7453; 0.2177 0.4215 0.7441; 0.8198 0.8329 0.6941; 0.7048 0.3419 0.6900; 0.1973 0.1018 0.6574; 0.3123 0.6077 0.6543; 0.6921 0.0203 0.6042; 0.8082 0.5223 0.6039; 0.1890 0.7936 0.5700; 0.3079 0.2908 0.5699; 0.8063 0.2089 0.5173; 0.6907 0.7085 0.5172; 0.3062 0.9778 0.4829; 0.1906 0.4774 0.4827; 0.6889 0.3955 0.4301; 0.8079 0.8928 0.4300; 0.1886 0.1640 0.3962; 0.3047 0.6661 0.3958; 0.6844 0.0786 0.3457; 0.7995 0.5845 0.3426; 0.2920 0.3444 0.3100; 0.1770 0.8535 0.3059; 0.7790 0.2648 0.2560; 0.6718 0.7703 0.2547", "Sn": "0.0201 0.1464 0.7192; 0.4865 0.6281 0.7146; 0.9955 0.8141 0.6312; 0.5033 0.3109 0.6301; 0.0009 0.5013 0.5435; 0.4978 0.9992 0.5434; 0.4992 0.6871 0.4566; 0.9960 0.1851 0.4566; 0.4934 0.3754 0.3699; 0.0013 0.8722 0.3688; 0.5103 0.0582 0.2854; 0.9767 0.5399 0.2808"}}, "run_times": ["a crystal's r²SCAN+rVV10 relaxation in VASP, with steps from PET-MAD (6 atoms): 398 s on 16 vCPUs (AMD EPYC).", "a search of the faces with the learned potential PET-MAD, 6 runs (36 to 40 atoms): 104 to 397 s each on 16 vCPUs (AMD EPYC, Intel Xeon).", "a film's r²SCAN+rVV10 relaxation in VASP, with steps from PET-MAD, 2 runs (36 to 40 atoms): 963 to 2,111 s each on 16 vCPUs (AMD EPYC).", "relaxations with the learned potential PET-MAD, 3 runs (36 to 40 atoms): 22 to 60 s each on 8 vCPUs (AMD EPYC).", "a film's single points in VASP, in r²SCAN+rVV10, r²SCAN, PBEsol and the LDA, with Bader's charges by critic2, 2 runs (36 to 40 atoms): 1,234 to 1,599 s each on 16 vCPUs (AMD EPYC).", "a film's one-shot HSE06 single point in VASP, after one in r²SCAN+rVV10, 2 runs (36 to 40 atoms): 1,550 to 2,796 s each on 16 vCPUs (AMD EPYC, Intel Xeon).", "a crystal's single points in VASP, in r²SCAN+rVV10, r²SCAN, PBEsol and the LDA, with Bader's charges by critic2 (6 atoms): 233 s on 8 vCPUs (AMD EPYC).", "a crystal's one-shot HSE06 single point in VASP, after one in r²SCAN+rVV10, 2 runs (6 atoms): 336 to 343 s each on 16 vCPUs (AMD EPYC).", "a crystal's single points in VASP, in r²SCAN+rVV10, r²SCAN, PBEsol and the LDA, with Bader's charges by critic2 (6 atoms): 265 s on 16 vCPUs (Intel Xeon).", "a molecule's r²SCAN+rVV10 relaxation in VASP, and its single points in the other functionals (2 atoms): 496 s on 16 vCPUs (AMD EPYC)."]}